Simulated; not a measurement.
{"formula": "Mn2SnS4", "space_group": "Cmmm", "property": "phonon spectrum", "method": {"name": "harmonic phonons by finite displacements in r²SCAN", "program": "The DFT code for the forces and phonopy 4.13 for the dynamical matrices, with our own scripts for the force constants, their interpolation and the sums", "known_error": "In our tests of r²SCAN on magnetic insulators, mostly with a U, the highest optical frequency at Γ, without any longitudinal shift, was typically 1% from the measured one and at worst 35% (17 crystals), and the entropy, which lacks the spins' part, up to 22% too low (4). Those tests had phonopy's usual interpolation, and not this one, which hasn't been tested against measurement. It's least sure for the softest sound waves, which it can make too stiff or too soft, and so for the displacements, above all in layers, chains or molecules."}, "notes": ["The force constants are from frozen waves at 8 distinct wavevectors, on a superlattice that is at least 14 Å across.", "The LO–TO splitting is from Born charges and ε∞ found by perturbation theory with PBEsol+U, on the crystal as relaxed in PBEsol+U, with a U of 3.9 eV on Mn, so the longitudinal modes and the highest frequency are less sure than the rest.", "The optical frequencies at Γ are without the shift of the longitudinal modes.", "The sums over the modes are given whether or not the crystal survives to each temperature, and leave out anharmonicity, thermal expansion and the spins' part.", "An instability between the calculated wavevectors could be missed, as could a weak one to a uniform strain.", "The Debye temperature is that of a Debye spectrum with the same mean frequency, and can lie far from the usual one, which rests on the sound waves.", "Wavevectors q are in the reciprocal axes of the conventional cell. After ≡ comes the shortest equivalent one.", "The values leave out spin–orbit coupling.", "The remaining notes are on the crystal's structure and ground state.", "r²SCAN can choose the wrong magnetic order, or give one to a crystal that really has none."], "caution": "The crystal's structure or ground state is in some doubt; see the notes after the results.", "structure": {"cell": {"a": 7.361, "b": 10.434, "c": 3.666}, "sites": [["Mn", "4e", 0.25, 0.25, 0], ["Sn", "2c", 0.5, 0, 0.5], ["S", "4g", 0.2564, 0, 0], ["S", "4j", 0, 0.2559, 0.5]], "relaxed_in": "r²SCAN", "starting_structure": "a calculated one from the Materials Project"}, "values": {"has_imaginary_modes": false, "highest_frequency_cm-1": 332, "optical_frequencies_at_gamma_cm-1": [75, 92, 105, 117, 155, 160, 162, 169, 178, 191, 221, 236, 239, 250, 299, 301, 307, 307], "highest_longitudinal_frequency_at_gamma_cm-1": 328, "frequencies_at_zone_boundary_cm-1": {"q = (1/2, 1/2, 0)": [47, 55, 92, 93, 96, 101, 103, 159, 165, 172, 173, 186, 197, 218, 231, 261, 280, 287, 296, 301, 332], "q = (1, 0, 0) ≡ (0, 1, 0)": [49, 72, 78, 79, 100, 116, 118, 128, 165, 188, 189, 192, 196, 231, 254, 270, 271, 284, 293, 301, 304], "q = (0, 0, 1/2)": [73, 91, 100, 115, 118, 122, 146, 160, 171, 171, 213, 230, 242, 257, 257, 272, 276, 280, 282, 285, 304], "q = (1, 0, 1/2)": [76, 77, 80, 89, 112, 124, 128, 167, 171, 192, 192, 212, 227, 233, 239, 262, 283, 286, 298, 301, 307], "q = (1/2, 1/2, 1/2)": [80, 85, 88, 102, 114, 133, 146, 163, 173, 192, 213, 219, 219, 239, 249, 265, 278, 290, 291, 293, 302]}, "dispersion_cm-1": {"(ζ, 0, 0)": {"ζ = 0": [0, 0, 0, 75, 92, 105, 117, 160, 162, 169, 170, 178, 191, 236, 239, 250, 265, 299, 301, 307, 328], "ζ = 1/4*": [30, 34, 48, 85, 94, 101, 110, 162, 166, 169, 172, 175, 194, 234, 243, 244, 268, 294, 305, 305, 328], "ζ = 1/2*": [53, 63, 71, 91, 97, 101, 110, 152, 170, 176, 176, 178, 197, 231, 238, 254, 273, 286, 300, 304, 324], "ζ = 3/4*": [66, 67, 77, 84, 88, 111, 125, 132, 166, 184, 185, 189, 194, 230, 245, 269, 275, 276, 297, 299, 315], "ζ = 1": [49, 72, 78, 79, 100, 116, 118, 128, 165, 188, 189, 192, 196, 231, 254, 270, 271, 284, 293, 301, 304]}, "(0, ζ, 0)": {"ζ = 0": [0, 0, 0, 75, 92, 105, 117, 155, 160, 162, 178, 191, 205, 221, 236, 239, 292, 301, 307, 307, 316], "ζ = 1/4*": [24, 25, 40, 72, 91, 106, 117, 151, 161, 169, 179, 191, 204, 221, 235, 245, 289, 296, 304, 310, 315], "ζ = 1/2*": [43, 46, 68, 73, 88, 113, 116, 140, 163, 181, 182, 192, 200, 226, 234, 259, 283, 287, 299, 310, 313], "ζ = 3/4*": [50, 63, 72, 84, 94, 116, 123, 126, 164, 186, 188, 192, 197, 232, 241, 272, 278, 279, 293, 307, 307], "ζ = 1": [49, 72, 78, 79, 100, 116, 118, 128, 165, 188, 189, 192, 196, 231, 254, 270, 271, 284, 293, 301, 304]}, "(0, 0, ζ)": {"ζ = 0": [0, 0, 0, 75, 93, 105, 117, 155, 160, 162, 169, 191, 221, 228, 239, 250, 299, 299, 301, 307, 307], "ζ = 1/8*": [31, 35, 65, 77, 102, 108, 117, 153, 163, 169, 181, 205, 217, 229, 245, 250, 296, 297, 298, 299, 309], "ζ = 1/4*": [61, 68, 85, 95, 118, 119, 136, 150, 152, 187, 196, 207, 237, 242, 245, 268, 273, 289, 292, 293, 310], "ζ = 3/8*": [79, 83, 95, 99, 121, 134, 147, 150, 161, 179, 212, 212, 250, 251, 264, 265, 272, 278, 286, 288, 307], "ζ = 1/2": [73, 91, 100, 115, 118, 122, 146, 160, 171, 171, 213, 230, 242, 257, 257, 272, 276, 280, 282, 285, 304]}}, "density_of_states": {"bin_width_cm-1": 20, "percent_of_modes": [0, 0, 2, 7, 10, 7, 6, 5, 8, 7, 5, 8, 6, 8, 13, 6, 1]}, "mean_frequency_cm-1": 191, "mean_frequency_by_element_cm-1": {"Mn": 129, "Sn": 141, "S": 233}, "debye_temperature_of_the_mean_frequency_K": 366, "widest_gap_cm-1": 0, "zero_point_energy_meV_per_atom": 35.4, "vibrational_free_energy_meV_per_atom": {"50 K": 35, "100 K": 32, "200 K": 15, "298 K": -12, "600 K": -137, "1000 K": -362}, "vibrational_entropy_J_per_K_mol_atoms": {"50 K": 2.8, "100 K": 9.6, "200 K": 22.0, "298 K": 30.8, "600 K": 47.5, "1000 K": 60.1}, "isochoric_heat_capacity_J_per_K_mol_atoms": {"50 K": 5.9, "100 K": 14.1, "200 K": 21.0, "298 K": 23.0, "600 K": 24.4, "1000 K": 24.8}, "isochoric_specific_heat_at_298_K_J_per_g_K": 0.452, "mean_on_site_force_constant_N_per_m": {"Mn": 62, "Sn": 189, "S": 110}, "rms_displacement_along_one_axis_at_298_K_Å": {"Mn": 0.111, "Sn": 0.086, "S": 0.09}, "rms_displacement_along_one_axis_at_0_K_Å": {"Mn": 0.052, "Sn": 0.037, "S": 0.051}, "rms_displacement_by_axis_at_298_K_Å": {"Mn": {"a": 0.116, "b": 0.113, "c": 0.103}, "Sn": {"a": 0.098, "b": 0.084, "c": 0.077}, "S": {"a": 0.092, "b": 0.09, "c": 0.089}}}, "ground_state": {"method": "r²SCAN", "program": "dft", "energy_above_hull_meV_per_atom": 19, "magnetic_order": "antiferromagnetic"}, "notes_on_the_results": {"notes": ["For the interpolation, each force constant, apart from the dipoles' part, which is summed by Ewald's method, is shared among its pair's periodic images, with weights that fall as the seventh power of their distance, and the shares are then adjusted to meet Born and Huang's conditions of rotational invariance and zero stress. That leaves the modes at the superlattice's own wavevectors as they were calculated.", "The zone's boundary is listed only where a wave doubles the cell. The softest mode there has 55% of its kinetic energy on Sn, 30% on S and 15% on Mn. Sn moves furthest.", "The spectrum has no gap wider than 6 cm⁻¹.", "The forces are those of its calculated antiferromagnetic order at 0 K.", "The dispersion's lines are in the reciprocal axes of the conventional cell, and run from Γ up to the wave that doubles the primitive cell. A point with * is interpolated, which is least sure for the lowest branches, and can make a real mode imaginary, or an imaginary one real. At ζ = 0 the longitudinal modes have their shift for that direction.", "The remaining notes are on the crystal's structure and ground state.", "Without a U, the gap in r²SCAN of a compound with moments on an open d shell can be several times too narrow."]}, "run_times": {"this_property": ["r²SCAN single point, 50 runs (spin-polarised): from 13 s (7 atoms, 432 k-points) to 2.1 min (28 atoms, 108 k-points) on 16 vCPUs (AMD EPYC), summing to 43 min.", "PBEsol+U single point, 2 runs (7 atoms, spin-polarised): 6 s (72 k-points) and 12 s (250 k-points) on 4 vCPUs (AMD EPYC).", "PBEsol+U relaxation (7 atoms, 72 k-points, spin-polarised, 5 steps): 11 s on 4 vCPUs (AMD EPYC).", "PBEsol+U single point with band energies (7 atoms, 250 k-points, bands at 251 k-points, spin-polarised): 11 s on 16 vCPUs (AMD EPYC).", "PBEsol+U single point with band energies (7 atoms, 250 k-points, bands at 31 k-points, spin-polarised): 8 s on 4 vCPUs (AMD EPYC).", "PBEsol+U DFPT permittivity and Born charges with their ground state (7 atoms, 144 k-points, 576-point k-mesh for the field's response in a reduced basis, 960-point k-mesh for the sum of the electric susceptibility, spin-polarised): 2.3 min on 16 vCPUs (AMD EPYC).", "phonopy, phonon spectrum and thermal properties from given force constants (7 atoms): 2 s on 4 vCPUs (AMD EPYC).", "phonopy, phonon spectrum and thermal properties from given force constants (7 atoms): 6 s on 1 vCPU (Intel Xeon).", "phonopy, phonon density of states from given force constants (7 atoms): 2 s on 1 vCPU (Intel Xeon).", "phonopy, phonon dispersion from given force constants (7 atoms): 1 s on 1 vCPU (Intel Xeon).", "Together these used 12 vCPU-hours."]}}